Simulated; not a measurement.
{"formula": "MgAl2O4", "space_group": "Fd-3m", "property": "point defect", "of": {"defect": "interstitial Mg"}, "method": {"name": "r²SCAN supercell at one k-point, searched from several starting structures in PBEsol, corrected for its size, and set against HSE06's band edges, with the energies of the states that are stable or nearly so from a larger supercell of 182 atoms", "program": "VASP 6.6.1, with our DFT code for the band edges and the permittivity, and pydefect 0.10.1 for the correction", "known_error": "This sort of defect wasn't checked systematically, but donors' levels deeper than 0.1 eV were 0.4 eV from measured ones on average, and anion vacancies' 0.6 eV; formation energies were 0.5 eV off for Schottky and Frenkel pairs, nearly all in halides, and a like calculation of neutral oxygen vacancies was 0.8 eV off; those tests had no larger supercell."}, "notes": ["Only its likeliest places were calculated, so a lower one may have been missed. Only the nearest neighbours are listed, so longer bonds may be left out. HSE06 often makes so wide a gap too narrow, by a few tenths of an eV or, in the widest, by over 2 eV, so levels may lie further from one edge or both than is given, and one just inside the true gap may be missed. The edges' error also passes into the formation energies of charged states, and of those with a shallow or localised carrier.", "The remaining notes are on the crystal's structure and ground state.", "The gap in r²SCAN is typically 20 to 30% too narrow, by our tests."], "caution": "Some of these results are doubtful; see the notes after them.", "structure": {"origin_choice": 2, "cell": {"a": 8.085}, "sites": [["Mg", "8a", 0.125, 0.125, 0.125], ["Al", "16d", 0.5, 0.5, 0.5], ["O", "32e", 0.2636, 0.2636, 0.2636]], "relaxed_in": "r²SCAN", "starting_structure": "a measured one from the Crystallography Open Database"}, "values": {"host_band_gap_eV": 7.18, "stable_charges": [2, 1], "further_charges_may_be_stable": true, "transition_levels": [{"charges": "+2/+1", "above_valence_band_eV": null, "below_conduction_band_eV": null}], "formation_energy_with_fermi_level_at_valence_band_top_eV": {"+2": -5.74, "+1": null}, "formation_energy_with_fermi_level_in_mid_gap_eV": 1.44, "growth_for_these_energies": {"favours_the_defect": "most", "chemical_potentials_from_elements_at_0_K_eV": {"Mg": -0.34}, "in_equilibrium_with": ["elemental Al", "solid MgO from the Materials Project"]}, "opposite_growth": {"chemical_potentials_from_elements_at_0_K_eV": {"Mg": -5.14}, "in_equilibrium_with": ["O₂ gas at 1000 K and 1 bar", "solid Al₂O₃ from the Materials Project"], "adds_to_formation_energy_eV": 4.8}}, "ground_state": {"method": "r²SCAN", "program": "our DFT code", "energy_above_hull_meV_per_atom": 0, "magnetic_order": "none"}, "notes_on_the_results": {"notes": ["Charges from +2 to −2 were calculated, in a supercell of 84 atoms whose images lie 9.9 Å apart. There, at one mean-value k-point, away from Γ, VASP relaxed 15 defect structures with PBEsol, and then, with r²SCAN, the best at each charge that the defect held. A relaxation stops, often at its first step in the second functional, once it is predicted to gain under 4 meV more in the first or 8 meV in the second, and that gain is counted. One that runs out of steps may have up to 50 meV left. The size correction (after Kumagai and Oba) uses a static permittivity of 7.9.", "Aligned by the mean electrostatic potential, HSE06's valence-band top lies 0.86 eV below r²SCAN's, and its conduction-band bottom 0.11 eV above r²SCAN's, whose gap is 6.20 eV with the supercell's settings. Unless it is said below, a deep level stays put while those edges move, so its depth changes by that edge's shift.", "With r²SCAN, VASP also relaxed the states that are stable or nearly so in a larger supercell, of 182 atoms whose images lie 12.8 Å apart, and corrected them likewise. That changed their energies by +0.13 eV at +2. The results include those changes, while the structures and any other state's energy are the first cell's. Counting from the valence-band top, the first cell alone gave (+2/+1) not settled; (+1/0) not settled. A still larger cell might move the formation energy by up to as much again, either way.", "The level (+2/+1) isn't settled: at a charge of +1, no state was found that holds its electron, but with a calculated band mass of 0.4 free-electron masses that would be bound too tightly for a hydrogen-like model. It isn't known whether the defect can turn negative.", "At a charge of +2, it has 5 O at 1.89 to 2.15 Å, and one Mg atom has moved 1.4 Å away from it.", "At a charge of 0 it or the atoms near it can rearrange, but the best such structure that was found misses being stable by 0.72 eV where it comes nearest: it has 4 O at 1.94 to 2.03 Å and 1 Al at 2.32 Å, and one Al atom has moved 0.8 Å away from it.", "From its element at 0 K, whatever else that would form, it costs 0.33 eV less.", "These further numbers aren't settled. By r²SCAN's own states, at +2, +1, 0, −1 and −2, the metastable (+1/0) lies 1.07 eV below the conduction-band bottom, and (+2/+1) lies 1.45 eV inside the conduction band.", "Whether a charge more negative than +1 is stable isn't known, since that turns on an energy that this method can't give.", "These numbers aren't settled, and are only for information. With the Fermi level at the valence-band top, the formation energy came out at 1.19 eV or less at a charge of +1, 8.28 eV or less at 0, 15.84 eV at −1 and 23.98 eV at −2. A bound isn't a run's energy, but that of the next charge with a weakly bound carrier added.", "O₂ is taken as no richer than at 1000 K and 1 bar, and all else is at 0 K. With the Fermi level less than 2.87 eV above the valence-band top its energy is below zero, so it would form until it had pushed the Fermi level back."]}, "run_times": {"this_property": ["Our DFT code, r²SCAN single point (14 atoms, 4×4×4 k-mesh): 5 s on 4 vCPUs (AMD EPYC).", "Our DFT code, HSE06 single point with band energies (14 atoms, 4×4×4 k-mesh, bands at 1 k-point): 14 s on 16 vCPUs (AMD EPYC).", "Our DFT code, r²SCAN single point with band energies (14 atoms, 5×5×5 k-mesh, bands at 4 k-points): 4 s on 4 vCPUs (AMD EPYC).", "Our DFT code, r²SCAN DFPT Γ-point phonons, permittivity and Born charges with their ground state (14 atoms, 4×4×4 k-mesh, 4×4×4 k-mesh for the density and further k-points of its own for the field's response): 30 s on 4 vCPUs (AMD EPYC).", "pydefect, finite-size charge corrections, 18 runs: 2 to 4 s each on 4 vCPUs (AMD EPYC), summing to 43 s.", "Its runs, timed or not, include those on the perfect crystal, and any on an element, but not those behind its hull of competing phases."]}}